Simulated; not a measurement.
{"formula": "CH2N6O2", "space_group": "P-1", "property": "electric field gradients and quadrupole couplings", "method": {"name": "r²SCAN+rVV10", "program": "dft", "known_error": "In our tests on 74 crystals, 83 quadrupole couplings of various elements lay typically 10% from the measured ones, and within 25% four times in five, though small ones can be far off."}, "notes": ["The gradients are for atoms at rest. Vzz is the tensor's principal value of largest size. A coupling is the size of eQVzz/h, for the isotope's tabulated quadrupole moment Q (Stone, IAEA, INDC(NDS)-0833, 2021). A site's number counts its element's sites in the structure's order.", "Our tests had no ²H, and no ¹⁴N in a molecule. Where water or a CH₃, NH₃ or NH₄ group turns, a measured coupling is an average, and can be far smaller.", "The remaining notes are on the crystal's structure and ground state.", "In a crystal of molecules, the gap in r²SCAN+rVV10 was typically 35 to 45% narrower than by G₀W₀ in our tests."], "caution": "Some of these results are doubtful; see the notes after them.", "values": {"sites": {"C1": {"Vzz_1e21_V_per_m2": 2.22, "asymmetry": 0.69}, "C2": {"Vzz_1e21_V_per_m2": 2.21, "asymmetry": 0.72}, "H1": {"Vzz_1e21_V_per_m2": 3.11, "asymmetry": 0.17, "isotope": "2H", "quadrupole_coupling_size_MHz": 0.215, "highest_NQR_line_MHz": 0.17}, "H2": {"Vzz_1e21_V_per_m2": 2.96, "asymmetry": 0.18, "isotope": "2H", "quadrupole_coupling_size_MHz": 0.204, "highest_NQR_line_MHz": 0.163}, "H3": {"Vzz_1e21_V_per_m2": 3.43, "asymmetry": 0.12, "isotope": "2H", "quadrupole_coupling_size_MHz": 0.237, "highest_NQR_line_MHz": 0.185}, "H4": {"Vzz_1e21_V_per_m2": 3.4, "asymmetry": 0.14, "isotope": "2H", "quadrupole_coupling_size_MHz": 0.235, "highest_NQR_line_MHz": 0.184}, "O1": {"Vzz_1e21_V_per_m2": 20.5, "asymmetry": 0.98, "isotope": "17O", "quadrupole_coupling_size_MHz": 12.7, "highest_NQR_line_MHz": 3.37}, "O2": {"Vzz_1e21_V_per_m2": 21.1, "asymmetry": 0.95, "isotope": "17O", "quadrupole_coupling_size_MHz": 13.1, "highest_NQR_line_MHz": 3.49}, "O3": {"Vzz_1e21_V_per_m2": 20.8, "asymmetry": 0.98, "isotope": "17O", "quadrupole_coupling_size_MHz": 12.8, "highest_NQR_line_MHz": 3.41}, "O4": {"Vzz_1e21_V_per_m2": -21.0, "asymmetry": 0.93, "isotope": "17O", "quadrupole_coupling_size_MHz": 13.0, "highest_NQR_line_MHz": 3.47}, "N1": {"Vzz_1e21_V_per_m2": 10.0, "asymmetry": 0.33, "Vzz_axis": "at 19° to its shortest bond (to N)", "isotope": "14N", "quadrupole_coupling_size_MHz": 4.94, "highest_NQR_line_MHz": 4.11}, "N2": {"Vzz_1e21_V_per_m2": 10.8, "asymmetry": 0.23, "Vzz_axis": "at 17° to its shortest bond (to N)", "isotope": "14N", "quadrupole_coupling_size_MHz": 5.34, "highest_NQR_line_MHz": 4.31}, "N3": {"Vzz_1e21_V_per_m2": 10.7, "asymmetry": 0.15, "Vzz_axis": "at 16° to its shortest bond (to N)", "isotope": "14N", "quadrupole_coupling_size_MHz": 5.28, "highest_NQR_line_MHz": 4.17}, "N4": {"Vzz_1e21_V_per_m2": -1.47, "asymmetry": 0.94, "Vzz_axis": "at 36° to its shortest bond (to N)", "isotope": "14N", "quadrupole_coupling_size_MHz": 0.729, "highest_NQR_line_MHz": 0.718}, "N5": {"Vzz_1e21_V_per_m2": 4.35, "asymmetry": 0.43, "Vzz_axis": "at 87° to its shortest bond (to N)", "isotope": "14N", "quadrupole_coupling_size_MHz": 2.15, "highest_NQR_line_MHz": 1.84}, "N6": {"Vzz_1e21_V_per_m2": 0.88, "asymmetry": 0.41, "Vzz_axis": "towards a neighbouring O", "isotope": "14N", "quadrupole_coupling_size_MHz": 0.437, "highest_NQR_line_MHz": 0.373}, "N7": {"Vzz_1e21_V_per_m2": -5.21, "asymmetry": 0.68, "Vzz_axis": "at 88° to the line to its nearest atom, an H", "isotope": "14N", "quadrupole_coupling_size_MHz": 2.58, "highest_NQR_line_MHz": 2.37}, "N8": {"Vzz_1e21_V_per_m2": 1.44, "asymmetry": 0.85, "Vzz_axis": "at 56° to its shortest bond (to N)", "isotope": "14N", "quadrupole_coupling_size_MHz": 0.71, "highest_NQR_line_MHz": 0.684}, "N9": {"Vzz_1e21_V_per_m2": -5.46, "asymmetry": 0.63, "Vzz_axis": "at 86° to the line to its nearest atom, an H", "isotope": "14N", "quadrupole_coupling_size_MHz": 2.7, "highest_NQR_line_MHz": 2.45}, "N10": {"Vzz_1e21_V_per_m2": 0.75, "asymmetry": 0.33, "Vzz_axis": "towards a neighbouring O", "isotope": "14N", "quadrupole_coupling_size_MHz": 0.368, "highest_NQR_line_MHz": 0.307}, "N11": {"Vzz_1e21_V_per_m2": 4.61, "asymmetry": 0.44, "Vzz_axis": "at 88° to its shortest bond (to N)", "isotope": "14N", "quadrupole_coupling_size_MHz": 2.28, "highest_NQR_line_MHz": 1.96}, "N12": {"Vzz_1e21_V_per_m2": 9.95, "asymmetry": 0.36, "Vzz_axis": "at 19° to its shortest bond (to N)", "isotope": "14N", "quadrupole_coupling_size_MHz": 4.92, "highest_NQR_line_MHz": 4.13}}}, "structure": {"cell": {"a": 7.058, "b": 7.686, "c": 9.678, "alpha": 74.1, "beta": 69.17, "gamma": 81.3}, "sites": [["C", "2i", 0.0523, 0.4912, 0.2242], ["C", "2i", 0.2973, -0.002, 0.7493], ["H", "2i", 0.1329, 0.8271, 0.9372], ["H", "2i", 0.2037, 0.6516, 0.2792], ["H", "2i", 0.3492, 0.537, 0.1367], ["H", "2i", 0.361, 0.8926, 0.9425], ["O", "2i", 0.1522, 0.2418, 0.9628], ["O", "2i", 0.2609, 0.7893, 0.3829], ["O", "2i", 0.3653, 0.3719, 0.0111], ["O", "2i", 0.3988, 0.9612, 0.1589], ["N", "2i", 0.0281, 0.3807, 0.147], ["N", "2i", 0.1217, 0.4662, 0.6632], ["N", "2i", 0.145, 0.0016, 0.689], ["N", "2i", 0.1732, 0.096, 0.5577], ["N", "2i", 0.1741, 0.1738, 0.4411], ["N", "2i", 0.19, 0.3317, 0.0373], ["N", "2i", 0.2133, 0.5691, 0.2097], ["N", "2i", 0.2803, 0.5196, 0.6613], ["N", "2i", 0.2666, 0.8899, 0.8853], ["N", "2i", 0.4005, 0.8853, 0.2888], ["N", "2i", 0.4344, 0.5574, 0.6473], ["N", "2i", 0.4507, 0.1033, 0.6587]], "relaxed_in": "r²SCAN+rVV10", "starting_structure": "a measured one from the Crystallography Open Database"}, "ground_state": {"method": "r²SCAN+rVV10", "program": "dft", "energy_above_hull_meV_per_atom": 598, "magnetic_order": "none"}, "notes_on_the_results": {"notes": ["By Löwdin's projections, N1's p orbital along the axis of Vzz holds 0.98 electrons, and the two across it 1.46 each on average; N2's p orbital along the axis of Vzz holds 0.98 electrons, and the two across it 1.43 each on average; N3's p orbital along the axis of Vzz holds 0.98 electrons, and the two across it 1.43 each on average. These counts move charge from anions to cations, so they compare only between sites with like neighbours, and to about 0.03 electron. In our tests such counts followed large changes of a gradient, but not always those of about 10%.", "Where the asymmetry is near 1, Vzz's sign and axis say little.", "The remaining notes are on the crystal's structure and ground state.", "Its volume ends 7% smaller than in the measured structure from which it began. The calculation leaves out thermal and zero-point expansion."]}, "run_times": {"this_property": ["r²SCAN+rVV10 single point with electric field gradients (44 atoms, 96 k-points): 25 s on 16 vCPUs (AMD EPYC).", "r²SCAN+rVV10 single point (44 atoms, 96 k-points): 23 s on 16 vCPUs (AMD EPYC).", "Together these used 13 vCPU-minutes."]}}